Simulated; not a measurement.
{"material": "amorphous Ta₀.₈B₀.₂O₂.₃ on Si₃Ge", "family": "amorphous insulators on silicon, germanium and other cubic channels", "design": {"channel": "Si3Ge", "host": "Ta", "guest": "B", "share": 0.2, "nitrogen": 0}, "what": "band alignment of amorphous Ta₀.₈B₀.₂O₂.₃ and Si₃Ge(001), as the mean of 10 stacks", "method": "A stack is periodic, with two abrupt interfaces on Si₃Ge(001), and has no native oxide, interlayer, hydrogen or fixed charge. The insulator has just enough extra anions to take the electrons of the faces' cut bonds. The channel is an unstrained, ordered cell of eight atoms, and not a random alloy. The insulator was melted and quenched between the faces by the learned potential PET-MAD, with every mass set to 25 u, under restraints that keep the channel whole, its back bonds free of anions, the anions apart and the film unpolarised. Then r²SCAN relaxed it for up to about eight steps at one k-point, with the channel's inner planes held, and lined up the two sides by the potentials at their atoms. The insulator's edges are medians over 6 cells of the glass alone, which PET-MAD quenched and r²SCAN relaxed. They are from PBE0 with 1/ε∞ of exact exchange, in one snapshot of PET-MAD's zero-point and 300 K vibrations. The channel's edges are HSE06's at r²SCAN's lattice, with the valence edge raised as spin–orbit coupling raises r²SCAN's. The code is our DFT code, but for the channel's lattice and spin–orbit shift and the glass's ε∞, which are VASP's. The optical permittivity is from r²SCAN in VASP.", "check_against_measurements": {"summary": "This method failed its check, against internal photoemission from one group on 12 channels and photoemission from seven groups on silicon. Between channels, a change in the insulator's conduction edge over the channel's valence edge was 0.68 eV off (root mean square), where 0.5 was allowed and predicting no change gives 0.70. A change of insulator was 0.69 eV off for electrons, against 0.64, and 0.87 for holes, against 0.92. Without silica, both were about twice as far off as predicting no change. Against internal photoemission, the conduction edges of insulators other than silica lay 0.5 eV too low on silicon, on average, and 0.5 eV too high on germanium. Barriers for holes were 0.7 eV too high on average, and Al₂O₃'s and HfO₂'s on silicon 0.9 to 2.3 eV too high. Nine of the alloy channels weren't compared, SiGe among them. The channel's gap, which the barrier for electrons subtracts, is unchecked, as are the density, the permittivity and the bonds.", "properties": {}}, "caveats": ["The potential feels no long-range field, and it sets where the ions near the interface end up, and so the interface's dipole. Melting eight pairs again in r²SCAN moved their mean barriers by up to 0.7 eV, and the standard errors leave that out.", "A stack has a gap if r²SCAN gives it over 0.3 eV at its one k-point. The others are averaged in, and the mean is unsound if they are the majority.", "By our own rule, a cell is partly crystallised if its cations' strongest Bragg peak is over half a perfect crystal's. Glassy ones have 0.15 to 0.4 of it, and some lie between.", "The hybrid's gaps of these glasses can miss those of real films by about 2 eV either way. Silica's is 9.9 eV against a measured 8.9 (Afanas'ev and Stesmans, 2000)."], "against_photoemission": "This very pair wasn't compared. In the check's Ta₂O₅ on Si, the barrier for holes is 0.53 eV above one group's measured value. This design may miss by another amount.", "percent_of_stacks_with_a_gap": 80.0, "channel_gap_ev": 0.915, "values": {"electron_barrier_ev": 0.693, "hole_barrier_ev": 4.24, "insulator_gap_ev": 5.848, "density_g_cm3": 6.099, "optical_permittivity": 3.602}, "standard_errors_of_sampling": {"electron_barrier_ev": 0.143, "hole_barrier_ev": 0.145, "insulator_gap_ev": 0.117, "density_g_cm3": 0.121, "optical_permittivity": 0.083}, "standard_deviation_between_stacks_ev": 0.412, "with_the_glass_edges_from": {"r2scan": {"electron_barrier_ev": 0.035, "hole_barrier_ev": 3.129}, "hse06": {"electron_barrier_ev": 0.408, "hole_barrier_ev": 3.842}, "dielectric_dependent_pbe0_at_rest": {"electron_barrier_ev": 0.852, "hole_barrier_ev": 4.404}}, "partly_crystallised_but_counted_with_the_rest": {"stacks": "0 of 10", "cells_of_the_glass": "0 of 6"}, "definitions": "The barrier for holes is the channel's valence edge less the insulator's, and that for electrons is the insulator's conduction edge less the channel's. By our own rule, the glass's valence edge passes over one filled level for every 20 anions, which in oxides usually puts it 0.2 to 0.7 eV under the highest, and with nitrogen can put it further. Its conduction edge passes over up to as many empty levels that are spread over fewer than ten atoms.", "run_times": ["r²SCAN and HSE06 on the channel's crystal in our DFT code (8 atoms): 120 s on 16 vCPUs (Intel Xeon).", "melt, quench and vibrations of the glass with PET-MAD, 6 runs (99 atoms): 1,955 to 2,280 s each on 4 vCPUs (AMD EPYC).", "r²SCAN relaxation of the glass in our DFT code, 6 runs (99 atoms): 195 to 463 s each on 16 vCPUs (AMD EPYC).", "levels of the glass in our DFT code, once with HSE06 and twice with dielectric-dependent PBE0, 6 runs (99 atoms): 195 to 840 s each on 16 vCPUs (AMD EPYC, Intel Xeon).", "melt and quench of the insulator on the channel with PET-MAD, 10 runs (216 atoms): 594 to 1,890 s each on 16 vCPUs (AMD EPYC, Intel Xeon).", "r²SCAN relaxation of the stack in our DFT code, 10 runs (216 atoms): 143 to 432 s each on 16 vCPUs (AMD EPYC, Intel Xeon)."]}